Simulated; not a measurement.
{"film": "amorphous Ga₂O₃", "defect": "one H in an oxygen vacancy", "method": "Plane-wave PAW DFT in VASP 6.6.1, with the potentials In_d, Ga_d_GW, Zn, O and H, at 450 eV, in a periodic amorphous cell of about 72 metal atoms, made self-consistent at the one k-point (¼, ¼, ¼). Each run begins with a rough one in PBEsol, which in a charged cell gives a BRMIX warning, as it starts from neutral atoms. Every run is a single point at a structure that r²SCAN relaxed in our DFT code, in a cell that a learned potential had quenched. A defect's structure is a minimum from a search about one site. It needn't be the lowest there, nor its charge the stable one. The cell has one defect for about 100 O, and a uniform background cancels any charge. Its O are matched to the perfect film's by the least movement, which also names any vacant site, and a distance from the defect is from the nearest of that site and its H. r²SCAN and LAK are meta-GGAs, and HSE06 is a screened hybrid. A hyperfine coupling, as ESR or ENDOR sees it, is between the cell's one unpaired electron and a nucleus, with the atoms at rest, scalar relativity and no spin–orbit coupling. It has an isotropic (Fermi contact) part and a dipolar one, and its principal values include both. The core's polarisation is included for O, and left out for the metals. The nuclear g-factors are 5.586 for ¹H, −0.758 for ¹⁷O, 1.231 for ¹¹⁵In, 1.344 for ⁶⁹Ga and 0.350 for ⁶⁷Zn, from PySCF's table. An atom's spin is that within its own sphere, so the atoms' spins add up to less than one, and H's small sphere holds only about 37% of a neutral H atom's. The spread is the share of the atoms over which the spin lies, by the participation ratio of their spins' sizes. The pattern's standard deviation is that in field of all the ESR lines together, resolved splittings included, from the couplings of all the cell's In, Ga and H, taken as those isotopes, over all directions, at a g of 2 and in a much greater field. It isn't one line's width, and where one nucleus gives most of it, ESR may see separate lines. In, Ga and Zn count as bonded to O within 2.65, 2.35 and 2.5 Å, and to H within 2.45, 2.2 and 2.25, and H to O within 1.3.", "film's_making": "The film is modelled by 8 cubic, periodic and stoichiometric cells of 180 atoms, with no surface and no hydrogen of their own. A learned potential cooled each from a melt, at 10 K/ps from 1,900 to 700 K, at no pressure. r²SCAN relaxed the cells to zero pressure, though a cube keeps a shear stress of about 1 GPa, and aged them: it put a vacancy (neutral, and +2) or a proton at each O, or a hydride beside each metal atom, relaxed, undid that and relaxed again, and kept any form that was over 0.04 eV lower with no O–O or metal–metal bond. A wider search can still find lower ones. A sputtered or ALD film isn't made so, and its structure may differ.", "known_errors": "Such a form is almost never the stable one, and many sites have none. Of about 2,100, 99% lay over the mean of the two neighbouring charges in HSE06, and a neutral H atom by 1.7 to 3.2 eV. In eight small radicals in r²SCAN, each element's largest principal values were on average within 3% of those of PySCF with all electrons. In another, whose spin lies in a p orbital of O, r²SCAN's isotropic part there was 50% too large, and HSE06's 4%. At a Zn with spin in its d shell, the core's term that is left out can exceed the isotropic coupling. In six defects' cells in r²SCAN, four k-points moved the largest isotropic coupling by at most 3%, though in three the gap closed, so a larger cell, which wasn't tried, might not hold the electron so. LAK's and HSE06's values are at r²SCAN's structure, and would differ at their own. No second code has repeated a film.", "lab_check": "Against the largest principal values at ten nuclei, of interstitial Zn in ZnSe, H in CaF₂, muonium in MgO and the radicals ZnH, GaO and InO, HSE06's median miss was 5%, with eight within 30%, which passes our bars of 15% and three quarters. r²SCAN's was 5%, and LAK's 6%. But the only Ga and In among them, in GaO and InO, were 46 and 68% too small in HSE06, 30 and 44% in r²SCAN, and 10 and 12% in LAK. We found no measured coupling of a vacancy, or in a film.", "series": "Hyperfine couplings: single H atoms in oxygen vacancies in amorphous Ga₂O₃", "cell": {"name": "cell 1, site 108", "atoms_with_no_defect": "Ga72 O108", "side_Å": 12.95, "film's_density_g/cm³": 5.26}, "charge": "0", "hydrogen_is": "H on metal", "metals_about_the_vacant_site_in_the_perfect_film": "Ga3", "atoms_within_4_Å_of_the_defect_or_described_below,_by_their_numbers_in_this_cell,_xyz_in_Å": "the vacant site: -2.37 -0.51 0.51; H 179: 0.00 0.00 0.00; Ga 28: -0.84 0.68 -1.08; Ga 55: -2.20 -1.26 2.09; Ga 56: -3.88 -0.28 -0.47; O 98: -2.65 0.58 -1.53; O 148: -0.65 0.13 2.26; O 91: -0.60 -0.96 -2.26; O 99: 2.55 -0.60 -0.17; O 108: -1.41 2.28 0.07; O 168: 1.54 2.23 -0.30; O 73: -4.95 0.42 0.91; Ga 33: -0.96 1.93 1.80; O 161: -4.15 -2.11 -0.97; O 160: -4.21 -1.85 2.20; O 93: -1.54 -3.22 -0.55; O 147: -0.19 2.13 -2.31; O 89: -1.44 -3.02 2.20; Ga 66: 1.06 -0.12 3.00; Ga 4: 3.05 1.12 0.56; O 149: -2.67 -0.65 3.82; Ga 3: 1.77 1.99 -2.14; Ga 52: 2.54 -2.04 1.07; Ga 1: -5.02 -0.26 2.70; O 111: 1.42 -1.86 2.61; O 84: 1.82 0.25 -2.99; Ga 21: -3.33 -3.75 -0.63; O 120: 2.63 0.61 2.33; O 129: 0.67 2.69 2.25; O 170: 1.22 -3.32 0.47; Ga 34: -0.70 -2.78 -2.16; Ga 9: 3.19 -0.50 -1.92; O 106: -5.20 0.20 -1.90; Ga 62: -0.46 -3.83 0.83; Ga 51: 0.33 -0.55 -3.78; Ga 20: -5.04 -3.48 2.39", "about_this_form": ["A wider search in r²SCAN has since found a lower form at this site and charge."], "electrons": "one more than O²⁻, OH⁻, H⁻ and H₂ need", "spin's_spread": {"r²SCAN": 0.032, "LAK": 0.034, "HSE06": 0.029}, "atom_with_the_most_spin_in_its_sphere": {"r²SCAN": "Ga 55", "LAK": "Ga 55", "HSE06": "Ga 55"}, "nuclei,_which_are_any_H_and_the_atoms_with_the_most_spin_or_contact_density": [{"nucleus": "¹H of atom 179", "neighbours_(and_how_many_O_each_metal_has)": "Ga at 1.52 Å (4 O); nearest O at 2.35 and 2.52 Å", "spin_in_s,_p_and_d": {"r²SCAN": "0.008 0.000 0.000", "LAK": "0.008 0.000 0.000", "HSE06": "0.007 0.000 0.000"}, "isotropic_coupling_MHz": {"r²SCAN": 32.3, "LAK": 31.4, "HSE06": 24.9}, "principal_values_MHz": {"r²SCAN": [30.1, 31.0, 35.8], "LAK": [29.2, 30.1, 34.8], "HSE06": [22.5, 23.5, 28.7]}}, {"nucleus": "⁶⁹Ga of atom 55", "neighbours": "O at 1.89, 1.92, 2.09 and 2.09 Å; nearest metal Ga at 3.05 Å", "from_the_defect_Å": 1.76, "in_the_perfect_film": "O at 1.81, 1.86, 1.88, 2.03 and 2.25 Å; nearest metal Ga at 3.07 Å", "moved_from_there_Å": 0.08, "spin_in_s,_p_and_d": {"r²SCAN": "0.137 0.095 0.005", "LAK": "0.137 0.092 0.003", "HSE06": "0.141 0.096 0.007"}, "isotropic_coupling_MHz": {"r²SCAN": 2699, "LAK": 2729, "HSE06": 2735}, "principal_values_MHz": {"r²SCAN": [2638, 2641, 2818], "LAK": [2663, 2668, 2855], "HSE06": [2673, 2675, 2857]}}, {"nucleus": "¹⁷O of atom 160", "neighbours_(and_how_many_O_each_metal_has)": "Ga at 1.84 Å (4 O), Ga at 1.85 Å (4 O), Ga at 2.09 Å (4 O)", "from_the_defect_Å": 2.84, "in_the_perfect_film": "Ga at 1.84 Å (4 O), Ga at 1.86 Å (4 O), Ga at 2.03 Å (5 O)", "moved_from_there_Å": 0.1, "spin_in_s,_p_and_d": {"r²SCAN": "0.010 0.053 0.000", "LAK": "0.010 0.054 0.000", "HSE06": "0.011 0.050 0.000"}, "isotropic_coupling_MHz": {"r²SCAN": -93, "LAK": -94, "HSE06": -94}, "principal_values_MHz": {"r²SCAN": [-82, -83, -115], "LAK": [-84, -84, -115], "HSE06": [-83, -84, -115]}}, {"nucleus": "¹⁷O of atom 148", "neighbours_(and_how_many_O_each_metal_has)": "Ga at 1.88 Å (4 O), Ga at 1.89 Å (4 O), Ga at 2.09 Å (4 O)", "from_the_defect_Å": 2.35, "in_the_perfect_film": "Ga at 1.85 Å (4 O), Ga at 1.85 Å (4 O), Ga at 2.25 Å (5 O)", "moved_from_there_Å": 0.22, "spin_in_s,_p_and_d": {"r²SCAN": "0.009 0.049 0.000", "LAK": "0.009 0.053 0.000", "HSE06": "0.009 0.047 0.000"}, "isotropic_coupling_MHz": {"r²SCAN": -84, "LAK": -85, "HSE06": -83}, "principal_values_MHz": {"r²SCAN": [-74, -74, -103], "LAK": [-76, -76, -104], "HSE06": [-73, -74, -102]}}, {"nucleus": "⁶⁹Ga of atom 56", "neighbours": "O at 1.84, 1.88, 1.92 and 1.99 Å; nearest metal Ga at 2.72 Å", "from_the_defect_Å": 1.82, "in_the_perfect_film": "O at 1.89, 1.90, 1.90, 1.93 and 2.01 Å; nearest metal Ga at 2.72 Å", "moved_from_there_Å": 0.09, "spin_in_s,_p_and_d": {"r²SCAN": "0.019 0.026 0.011", "LAK": "0.017 0.023 0.011", "HSE06": "0.018 0.027 0.011"}, "isotropic_coupling_MHz": {"r²SCAN": 368, "LAK": 338, "HSE06": 332}, "principal_values_MHz": {"r²SCAN": [345, 347, 413], "LAK": [313, 316, 386], "HSE06": [308, 311, 376]}}, {"nucleus": "⁶⁹Ga of atom 20", "neighbours": "O at 1.84, 1.85, 1.89 and 1.91 Å; nearest metal Ga at 3.01 Å", "from_the_defect_Å": 4.41, "in_the_perfect_film": "O at 1.84, 1.85, 1.89 and 1.90 Å; nearest metal Ga at 3.00 Å", "moved_from_there_Å": 0.05, "spin_in_s,_p_and_d": {"r²SCAN": "0.005 0.005 0.001", "LAK": "0.005 0.005 0.001", "HSE06": "0.005 0.005 0.001"}, "isotropic_coupling_MHz": {"r²SCAN": 96, "LAK": 89, "HSE06": 87}, "principal_values_MHz": {"r²SCAN": [92, 92, 104], "LAK": [84, 85, 97], "HSE06": [83, 84, 95]}}, {"nucleus": "⁶⁹Ga of atom 66", "neighbours": "O at 1.82, 1.85, 1.88 and 1.88 Å; nearest metal Ga at 2.90 Å", "from_the_defect_Å": 3.18, "in_the_perfect_film": "O at 1.81, 1.84, 1.85 and 1.90 Å; nearest metal Ga at 2.90 Å", "moved_from_there_Å": 0.11, "spin_in_s,_p_and_d": {"r²SCAN": "0.005 0.005 0.001", "LAK": "0.005 0.006 0.001", "HSE06": "0.004 0.005 0.001"}, "isotropic_coupling_MHz": {"r²SCAN": 94, "LAK": 89, "HSE06": 84}, "principal_values_MHz": {"r²SCAN": [90, 90, 102], "LAK": [84, 85, 97], "HSE06": [80, 81, 92]}}], "ESR_pattern's_standard_deviation_mT": {"whole": {"r²SCAN": 109.0, "LAK": 110.0, "HSE06": 110.2}, "without_the_nucleus_that_adds_most": {"r²SCAN": 16.0, "LAK": 14.7, "HSE06": 14.4}}, "run_times": ["r²SCAN single point with spin, and hyperfine couplings, in VASP (180 atoms): 1,553 s on 16 vCPUs (Intel Xeon).", "LAK single point with spin, and hyperfine couplings, in VASP (180 atoms): 1,815 s on 16 vCPUs (AMD EPYC).", "HSE06 single point with spin, and hyperfine couplings, in VASP (180 atoms): 3,268 s on 32 vCPUs (AMD EPYC)."]}